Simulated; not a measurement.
{"formula": "Fr4BeBi2", "space_group": "R-3m", "property": "Bader charges", "method": {"name": "r²SCAN+rVV10, with Bader's analysis of the density", "program": "our DFT code", "known_error": "In our tests on over 100 crystals, our DFT code's and VASP's mean charges of an element differed by 0.01 e in the median, and by about 0.3 e at most, in perchlorates, where our DFT code's match a calculation with all the electrons."}, "notes": ["A Bader charge is not an oxidation state: in a salt it's usually smaller, and in an alloy it also counts how the atoms share the space.", "Our own script averages the atoms' charges, and gives any maximum of the density on a bond between two like atoms of a non-metal or metalloid to those atoms.", "The values leave out spin–orbit coupling.", "The remaining notes are on the crystal's structure and ground state.", "Nearly all the compounds of Fr from which the hull is built are copies of like elements' compounds, so a missing competing phase is likelier than usual.", "The ground state's two gaps alone don't show whether spin–orbit coupling has inverted the bands.", "Without spin–orbit coupling, the gap in r²SCAN+rVV10 of a compound of Pb, Bi or Po can be far wider than the real one, as it is in PbTe and Bi₂Te₃.", "With spin–orbit coupling a gap in r²SCAN+rVV10 is usually too narrow, unless the bands are inverted, so it needn't be nearer the real one than the gap without."], "structure": {"cell": {"a": 6.574, "c": 29.988}, "sites": [["Fr", "6c", 0, 0, 0.2085], ["Fr", "6c", 0, 0, 0.3641], ["Be", "3a", 0, 0, 0], ["Bi", "6c", 0, 0, 0.0782]], "relaxed_in": "r²SCAN+rVV10", "starting_structure": "a guess, made by putting other elements into a structure that a learned potential had relaxed, and scaling its cell"}, "values": {"mean_charges_e": {"Fr": 0.67, "Be": 1.26, "Bi": -1.97}, "mean_basin_volumes_Å3": {"Fr": 50.1, "Be": 7.6, "Bi": 72.2}}, "ground_state": {"method": "r²SCAN+rVV10", "program": "our DFT code", "energy_above_hull_meV_per_atom": 37, "magnetic_order": "none"}, "notes_on_the_results": {"notes": ["The basins leave out 6% of the cell, where the density is under 0.001 electrons per bohr³."]}, "run_times": {"this_property": ["Our DFT code, r²SCAN+rVV10 single point with Bader charges (7 atoms, 108 k-points): 41 s on 4 vCPUs (Intel Xeon)."]}}